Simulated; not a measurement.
{"material": "amorphous Ta₅₇La₃₃Hf₁₀ oxide", "family": "amorphous high-κ oxides", "design": {"base": "Ta", "second": "Hf", "second_percent": 10, "third": "La", "third_percent": 33, "fourth": null, "fourth_percent": 0, "nitrogen": 0}, "nominal_atomic_percent": {"Hf": 3.21, "La": 10.58, "O": 67.95, "Ta": 18.27}, "method": "One cell of this glass, which learned potentials quenched from the melt and DFT then relaxed. One cell's values scatter about the glass's. Springs kept the hot anions from pairing. So fast a quench leaves more disorder than a real glass has, and the composition may really crystallise or unmix. VASP then calculated the cells in r²SCAN+rVV10 at one k-point, without spin. A cell counts as relaxed if no force is over 0.15 eV/Å. A learned potential proposes how the ions follow a strain or a field, and directions in which it slides are pinned. That can leave one cell's modulus a fifth too high. The moduli are Voigt's averages, an upper bound. Neighbours are counted within 1.32 times the cation's usual distance to its three nearest anions, and their means are over the cations. The mean bond length averages each kind of bond's median. The formation energy is from the elements' crystals and molecules, whose runs had their own cutoff and k-meshes, with no correction. The electrons' responses are plain r²SCAN's. The spectrum is of independent electrons on a finer mesh, with the empty bands raised by HSE06's shift. Tauc's line is fitted where α is 30,000 to 200,000 per cm, and no gap is given where it ends well below the cells' lowest transitions. The index is at 633 nm, from ε∞ in a finite field, with that spectrum's dispersion.", "check_against_measurements": {"summary": "Against measurements on dense films and bulk glasses of oxides and oxynitrides, this method's mean error, and its root-mean-square error in a change, were: density 1% low and 5% (45 cases); Young's modulus 18% low and 21% (29 cases); index 1% high and 3% (34 cases); dielectric constant κ 3% low and 37% (76 cases); Tauc gap 13% low and 23% (31 cases, and 1 with no value). Over amorphous materials of all sorts, they were 1% high and 2% for 50 bond lengths, and 1% high and 13% for 53 coordination numbers. No formation energy or thermal conductivity was compared.", "properties": {"density": {"bar": "met", "least_change_taken_as_resolved": "12%"}, "Young's modulus": {"bar": "missed, with an error in a change of 21% (23% among films), against a bar of 11% and 64% for predicting no change", "least_change_taken_as_resolved": "26%"}, "refractive index": {"bar": "missed, with an error in a change of 4.1% among films, against a bar of 3.5% and 19% for predicting no change", "least_change_taken_as_resolved": "7%"}, "dielectric constant κ": {"bar": "missed, with an error in a change of 37% (45% among films), against a bar of 15% and 90% for predicting no change", "least_change_taken_as_resolved": "57%"}, "Tauc gap": {"bar": "missed, with an error in a change of 23%, against a bar of 9% and 39% for predicting no change", "least_change_taken_as_resolved": "26%"}, "mean bond length": {"bar": "missed, with an error in a change of 2.7% among films, against a bar of 2% and 22% for predicting no change", "least_change_taken_as_resolved": "4%"}, "mean coordination number": {"bar": "missed, with an error in a change of 13% (15% among films), against a bar of 10% and 69% for predicting no change", "least_change_taken_as_resolved": "17%"}}}, "known_limit": "In the comparison with measurements, five of nine films with much La or Zr had a calculated κ of 1.6 to 1.8 times the measured one, though two of LaLuO₃ had a third too little. So a rise in κ that comes from adding either may not be real.", "atoms_in_the_cell": {"Hf": 3, "La": 11, "O": 70, "Ta": 19}, "density_g_per_cm3": 7.342, "youngs_modulus_gpa": 70.879, "mean_coordination": 6.182, "mean_bond_length_angstrom": 2.175, "formation_energy_ev_per_atom": -3.354, "bulk_modulus_gpa": 59.232, "shear_modulus_gpa": 27.249, "failures": [], "structure_from_the_learned_potential": {"cubic_cell_side_angstrom": 11.659, "positions_angstrom": {"Hf": [[1.209, 10.686, 2.335], [8.515, 2.646, 11.269], [5.313, 10.066, 8.137]], "La": [[8.007, 8.679, 10.075], [0.904, 1.129, 11.048], [7.273, 3.401, 8.049], [2.652, 5.374, 10.352], [8.552, 10.723, 6.154], [11.454, 5.507, 4.251], [5.251, 6.409, 4.102], [11.506, 7.762, 7.566], [8.808, 11.179, 1.922], [11.508, 2.928, 7.394], [6.527, 3.033, 2.507]], "O": [[4.038, 11.59, 7.626], [9.308, 3.416, 6.846], [11.173, 9.947, 6.61], [4.67, 5.883, 9.285], [1.74, 10.705, 0.246], [0.263, 5.221, 6.624], [4.743, 0.925, 0.192], [8.804, 4.32, 9.796], [3.903, 9.944, 10.191], [1.552, 1.088, 6.973], [8.891, 9.711, 4.01], [2.1, 10.186, 5.85], [10.955, 9.79, 1.798], [2.089, 8.93, 2.525], [2.348, 3.709, 7.671], [7.922, 3.447, 4.244], [1.251, 9.115, 9.268], [8.073, 6.451, 11.296], [2.967, 1.57, 9.612], [11.503, 5.185, 10.188], [10.099, 8.005, 10.991], [8.933, 7.92, 1.923], [3.093, 7.576, 11.571], [8.259, 4.09, 1.051], [10.33, 5.804, 0.67], [7.979, 1.51, 1.084], [4.033, 2.308, 2.599], [9.748, 1.329, 3.601], [4.641, 10.245, 1.415], [4.018, 8.541, 7.496], [2.334, 4.603, 4.871], [7.289, 7.494, 4.757], [4.979, 2.496, 8.428], [11.0, 3.174, 4.863], [6.357, 10.697, 9.711], [7.867, 1.287, 6.062], [0.319, 11.496, 4.107], [1.586, 7.284, 5.746], [7.393, 10.289, 0.407], [5.913, 8.301, 11.18], [10.235, 7.406, 5.309], [0.317, 0.912, 1.732], [6.073, 0.576, 2.944], [1.925, 6.439, 8.317], [0.823, 8.221, 0.213], [6.533, 5.47, 7.225], [0.228, 7.09, 2.473], [1.472, 5.556, 0.814], [9.581, 6.911, 8.702], [3.399, 6.394, 2.657], [6.582, 2.751, 10.487], [6.59, 5.763, 2.225], [10.049, 11.481, 11.213], [11.409, 0.918, 8.993], [4.187, 8.498, 4.558], [1.442, 3.333, 11.259], [11.551, 3.637, 2.29], [6.485, 10.396, 6.691], [4.141, 3.734, 11.214], [9.251, 5.907, 3.26], [3.98, 6.252, 6.366], [9.186, 10.284, 8.551], [6.38, 8.168, 8.379], [1.662, 2.178, 3.985], [2.887, 11.555, 2.968], [8.632, 1.593, 9.373], [10.557, 2.797, 11.481], [10.615, 0.903, 6.246], [3.869, 2.171, 5.828], [5.014, 4.094, 4.153]], "Ta": [[2.242, 9.209, 10.777], [9.714, 5.906, 10.253], [4.746, 2.258, 10.438], [8.27, 5.922, 1.514], [2.145, 7.239, 1.666], [3.36, 1.606, 7.665], [8.911, 7.801, 4.043], [3.001, 8.555, 5.885], [3.412, 3.097, 4.293], [9.779, 0.145, 9.453], [11.605, 1.975, 3.293], [5.601, 10.028, 11.442], [10.808, 8.04, 1.092], [0.485, 11.384, 5.994], [2.186, 5.386, 6.783], [9.075, 2.405, 5.194], [0.04, 4.27, 0.418], [4.469, 0.382, 2.098], [5.309, 6.698, 7.825]]}}, "structure_relaxed_by_dft": {"cubic_cell_side_angstrom": 11.441, "positions_angstrom": {"Hf": [[1.195, 10.453, 2.405], [8.44, 2.557, 10.811], [4.893, 9.96, 8.276]], "La": [[8.099, 8.957, 9.579], [0.814, 0.932, 10.712], [6.959, 3.348, 7.658], [3.298, 5.047, 10.451], [7.286, 10.555, 5.578], [11.241, 5.37, 4.38], [5.292, 6.259, 4.205], [11.322, 7.832, 7.449], [8.798, 11.005, 1.931], [10.808, 3.375, 8.099], [6.266, 3.029, 2.171]], "O": [[3.326, 11.237, 7.812], [9.064, 3.667, 6.5], [10.933, 10.167, 7.292], [5.224, 5.692, 9.16], [1.669, 10.392, 0.379], [0.22, 5.232, 6.857], [4.959, 0.593, 0.606], [8.642, 4.357, 9.412], [3.703, 9.928, 10.194], [1.613, 1.229, 6.328], [8.936, 9.655, 3.965], [1.661, 9.721, 5.892], [10.807, 9.523, 1.861], [1.967, 8.652, 2.667], [2.149, 3.464, 7.795], [7.77, 3.319, 3.904], [1.268, 8.814, 9.158], [7.803, 6.489, 11.114], [3.028, 1.468, 9.737], [11.156, 5.177, 9.884], [9.918, 7.968, 10.786], [8.728, 7.818, 1.921], [3.228, 7.378, 0.112], [8.119, 4.026, 0.818], [10.106, 5.751, 0.612], [7.89, 1.423, 0.862], [4.386, 1.768, 2.959], [9.531, 1.281, 3.477], [4.766, 9.643, 1.481], [3.823, 8.321, 7.631], [2.279, 4.262, 5.112], [7.148, 7.75, 4.722], [4.77, 2.413, 8.349], [10.852, 3.068, 4.66], [5.688, 11.433, 9.67], [7.499, 1.507, 5.993], [0.318, 11.394, 4.09], [1.55, 6.989, 5.789], [7.364, 10.076, 0.229], [5.813, 8.797, 9.977], [10.127, 7.36, 5.302], [0.075, 0.73, 1.61], [6.35, 11.222, 3.304], [2.323, 6.069, 8.553], [0.855, 7.867, 0.273], [6.336, 5.486, 6.61], [0.214, 6.773, 2.497], [1.602, 5.345, 0.778], [9.314, 7.022, 8.488], [3.292, 6.126, 2.898], [6.626, 2.592, 9.969], [6.389, 5.598, 2.15], [9.943, 10.923, 10.056], [0.127, 1.135, 8.543], [4.159, 8.364, 4.596], [1.509, 3.28, 10.807], [11.22, 3.555, 2.016], [5.382, 10.512, 6.506], [4.549, 3.232, 0.007], [9.024, 5.841, 3.285], [3.853, 6.224, 6.315], [8.296, 10.51, 7.824], [6.45, 8.212, 7.695], [1.796, 2.226, 3.432], [2.98, 11.008, 3.173], [8.901, 1.807, 8.784], [10.47, 2.714, 10.942], [10.171, 0.898, 6.24], [4.002, 2.079, 5.953], [4.817, 4.0, 3.958]], "Ta": [[2.216, 8.902, 10.696], [9.367, 5.99, 10.045], [4.884, 1.797, 10.279], [8.105, 5.797, 1.497], [2.153, 6.992, 1.797], [3.08, 1.614, 7.678], [8.815, 7.772, 4.013], [2.942, 8.309, 5.913], [3.405, 2.856, 4.375], [9.788, 0.15, 8.339], [11.385, 1.99, 3.1], [5.542, 10.147, 11.263], [10.601, 7.8, 1.108], [0.408, 11.328, 5.984], [2.137, 5.192, 6.911], [8.878, 2.398, 5.055], [0.142, 4.228, 0.193], [4.671, 11.339, 2.488], [5.351, 6.69, 7.632]]}}, "run_times": ["melt and quench on the learned potential PET-MAD-S 1.6 (with VASP's single points, to correct its pressure), 6 runs (96 to 103 atoms): 6,751 to 9,621 s each on 4 vCPUs (AMD EPYC).", "r²SCAN+rVV10 relaxation in VASP, 6 runs (96 to 103 atoms): 753 to 5,496 s each on 16 vCPUs (AMD EPYC, Intel Xeon).", "r²SCAN response to a field in VASP, 4 runs (97 to 103 atoms): 3,032 to 4,993 s each on 16 vCPUs (AMD EPYC).", "r²SCAN+rVV10 force constants in VASP, 4 runs (97 to 103 atoms): 660 to 1,259 s each on 16 vCPUs (AMD EPYC, Intel Xeon).", "r²SCAN+rVV10 elastic constants in VASP, 6 runs (96 to 103 atoms): 1,592 to 2,421 s each on 16 vCPUs (AMD EPYC, Intel Xeon).", "HSE06 levels in VASP, 4 runs (97 to 103 atoms): 248 to 435 s each on 16 vCPUs (AMD EPYC, Intel Xeon).", "r²SCAN optical spectrum in VASP, 4 runs (97 to 103 atoms): 776 to 1,871 s each on 16 vCPUs (AMD EPYC, Intel Xeon)."]}